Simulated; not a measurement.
{"conductor": "Ru (hcp)", "grain_boundary": "asymmetric 77° boundary (9 -5 -4 -3)/(-3 8 -5 -7)", "series": ["Asymmetric high-angle grain boundaries in Ru (hcp)"], "method_of_the_energies": "Plane-wave PAW DFT in our DFT code, at 0 K, without vibrations or spin–orbit coupling. The periodic cell has 202 atoms, and two boundaries about 15 Å apart, which an inversion makes alike. r²SCAN relaxed its atoms (to 0.015 eV/Å, on a coarser mesh, and without the program's test for saddles) and its third vector. The energies are single points on a mesh of 24 k-points in the whole zone, in a single layer along the normal, with a Gaussian smearing of 0.15 eV extrapolated to none, and with the search for lower electronic states on. Those in PBEsol and RPBE are on r²SCAN's structures, scaled evenly to each method's own bulk volume. The plane waves fade out smoothly around 450 eV in r²SCAN, 450 eV in PBEsol and 450 eV in RPBE. The boundary's energy is the excess over the perfect crystal, strained as each grain is, on the same k-points in the plane, so that much of their error cancels.", "method_of_the_resistance": "Landauer transmission at zero bias between two semi-infinite perfect crystals, from plane-wave PAW DFT in our DFT code, in r²SCAN, PBEsol and LAK (the meta-GGA of Lebeda, Aschebrock and Kümmel), all on one structure. The junction's potential comes from a slab of 305 atoms, with about 15 Å or more of each crystal, k-points that span 38 Å or more, a Gaussian smearing of 0.1 eV and no search for lower electronic states. Each crystal's potential comes from a bulk run of its own. The plane waves fade out smoothly around 450 eV in r²SCAN, 360 eV in PBEsol and 570 eV in LAK. The conductance per area, G, is averaged over the electrons' energies at 300 K, with the atoms at rest, and is summed over 62 inequivalent k-points in r²SCAN, on a fixed mesh of 12×10. With G₁ and G₂ the perfect crystals' ballistic conductances, the specific resistance is 1/G − (1/G₁ + 1/G₂)/2, a formula that takes the arriving electrons' directions to be randomised. 1 fΩ m² is 10⁻¹⁵ Ω m². The junction is one boundary of the periodic cell, cut midway to the next on each side, and not relaxed again. The program's second, refined self-consistent run was left out.", "structure_found_by": "Learned potentials only proposed the structures. 2 independent searches, and one more from their best, made 1,703 trials on the learned NEP89 and PET-MAD-XS, many with annealing, that varied the grains' slide and the boundary's number of atoms. The learned PET-MAD ranked the best. r²SCAN relaxed 5 candidates, and this is the lowest that ended soundly, as the relaxation's mesh ranked them. No larger repeat was tried, and the search kept the boundary to a layer about 10 Å thick.", "tests": "These tests began from our usual meshes, which have a single layer of k-points along the normal. We tested one randomly drawn high-angle boundary in each of nine conductors, in r²SCAN. Grains about 1.7 times as thick changed the energy by at most 3%. Outside MoSi2, they changed the resistance by 4% in Cu and by under 2% in the rest. In six, 18 Å of each crystal in place of 11, and a finer sum over k-points, each changed the resistance by under 1%. MoSi2's changed by 7% with a longer slab and by 2% with a finer sum. Searches twice as long, from other seeds, changed the energy by at most 1.9% for eight boundaries in elemental metals and eight in compounds, but two of their resistances by 5 and 9%. For one boundary each in CoAl, RhAl, IrAl, NiSi and NiSi2, 22 Å of each crystal in place of 15 changed the resistance by at most 0.4%, though a crystal's potential had strayed by up to 0.5 eV. On 15 ordered grain boundaries in 11 conductors, 25 Å of each crystal in the slab changed the resistance by at most 0.5%. As a second code, SIESTA with TBtrans repeated 21 of our smaller general boundaries and faults in PBEsol, on the same structures and by the same formula. Of those, 9 had guests, and all were drawn at random. Our DFT code's whole resistance differed from SIESTA's by a median 0.9%, and by at most 19%.", "lab_check": "This method missed its lab check. As a share of what measured polycrystals show for each boundary crossed, which is itself uncertain by up to twofold, the median resistance of three to five clean general boundaries was about 110% in Al, 30% in Cu and 30% in Ni. Against less certain measurements it was about 110% in Ag, 50% in Au and 90% in Mo. In Zn the search gave too few boundaries to compare. Earlier studies by this method missed too, as real boundaries in bulk metals resisted more than the calculated ones. These energies haven't been compared with measurements.", "geometry": {"chosen": "At random, from the boundaries with unlike planes on the two sides that fit a small periodic cell, are turned by over 15° and lie over 10° from a symmetric one. It stands for a general boundary, but isn't a draw from a real film's.", "lower grain": {"plane": "(9 -5 -4 -3)", "along_x": "[-1 -4 5 -3]"}, "upper grain": {"plane": "(-3 8 -5 -7)", "along_x": "[-4 -1 5 -3]"}, "disorientation_deg": 77, "that_smallest_equivalent_rotation's_axis_from_the_boundary's_normal_deg": 36, "largest_strain_of_either_grain_in_the_plane_percent": 0.14, "r²SCAN_lattice_constants_A": [2.704, 2.704, 4.262]}, "energy_J_m2": {"r²SCAN": 1.85, "PBEsol": 1.97, "RPBE": 1.69}, "resistance": {"r²SCAN": {"specific_resistance_fOhm_m2": 0.704, "conductance_per_fOhm_m2": 0.7506, "perfect_crystal's_ballistic_conductance_per_fOhm_m2": {"lower grain": 1.53, "upper grain": 1.66}, "percent_of_channels_reflected": {"lower grain": 51.0, "upper grain": 54.7}, "percent_that_must_reflect_for_want_of_a_channel_at_the_same_wavevector_of_this_cell": {"lower grain": 1.0, "upper grain": 8.0}, "change_in_the_resistance_on_every_other_k_point_percent": -1.1}, "PBEsol": {"specific_resistance_fOhm_m2": 0.706, "conductance_per_fOhm_m2": 0.7479, "perfect_crystal's_ballistic_conductance_per_fOhm_m2": {"lower grain": 1.53, "upper grain": 1.65}, "percent_of_channels_reflected": {"lower grain": 51.0, "upper grain": 54.6}, "percent_that_must_reflect_for_want_of_a_channel_at_the_same_wavevector_of_this_cell": {"lower grain": 1.0, "upper grain": 8.0}, "change_in_the_resistance_on_every_other_k_point_percent": -0.9}, "LAK": {"specific_resistance_fOhm_m2": 0.713, "conductance_per_fOhm_m2": 0.7463, "perfect_crystal's_ballistic_conductance_per_fOhm_m2": {"lower grain": 1.53, "upper grain": 1.66}, "percent_of_channels_reflected": {"lower grain": 51.3, "upper grain": 55.0}, "percent_that_must_reflect_for_want_of_a_channel_at_the_same_wavevector_of_this_cell": {"lower grain": 1.0, "upper grain": 9.0}, "change_in_the_resistance_on_every_other_k_point_percent": -0.9}}, "its_range_across_methods_as_percent_of_their_mean": 1.2, "resistivity_that_one_such_boundary_across_a_line_every_10_nm_would_add_uOhm_cm": {"r²SCAN": 7.04, "PBEsol": 7.06, "LAK": 7.13}, "resistance_over_that_of_a_wall_that_scatters_every_electron_at_random": {"r²SCAN": 1.1, "PBEsol": 1.1, "LAK": 1.1}, "copper_by_the_same_methods": {"of": "the mean of six asymmetric high-angle grain boundaries", "specific_resistance_fOhm_m2": {"r²SCAN": 0.185, "PBEsol": 0.184, "LAK": 0.19}, "this_one's_over_that": {"r²SCAN": 3.8, "PBEsol": 3.8, "LAK": 3.8}}, "another_form_of_this_boundary": {"about": "In r²SCAN, the next form, as the relaxation's mesh ranked them.", "energy_J_m2": 1.94, "specific_resistance_fOhm_m2": 0.732}, "the_boundary": {"about": "In r²SCAN, against the perfect crystal with as many atoms. An atom is disturbed if its dozen or so nearest neighbours lie, as a root mean square, over 0.26 Å from their places on either side.", "repeat's_area_A2": 92.0, "excess_volume_A3_per_A2": 0.25, "disturbed_atoms_per_nm2": 32.6, "thickness_of_their_layer_A": 5.1, "change_in_pairs_within_3.24_A_per_nm2": {"Ru–Ru": -18.5}, "shortest_distances_A": {"Ru–Ru": {"here": 2.28, "in_the_bulk": 2.64}}, "roomiest_hole's_distance_to_its_atoms_A": {"here": 2.13, "in_the_bulk": 1.89}}, "structure": {"repeat_in_the_plane_A": [[8.3278, 0.0, 0.0], [-1.3171, 11.0508, 0.0]], "lower_crystal": {"fills_the_heights_below_A": 0.0, "vectors_A": [[8.3278, 0.0, 0.0], [-1.3171, 11.0508, 0.0], [3.945, -2.4985, 0.2934]], "atoms_A": [["Ru", 4.272, 11.716, -1.051], ["Ru", 3.614, 9.329, -0.122]]}, "atoms_between_A": [["Ru", 3.395, 1.714, 0.14], ["Ru", -0.766, 6.839, 0.151], ["Ru", 6.024, 10.28, 0.4], ["Ru", 3.179, 4.324, 0.465], ["Ru", 1.646, 7.786, 0.692], ["Ru", 7.122, 1.825, 0.766], ["Ru", 5.583, 5.268, 0.989], ["Ru", 1.422, 10.39, 1.055], ["Ru", 1.201, 2.765, 1.303], ["Ru", 5.367, 7.893, 1.323], ["Ru", 5.152, 0.276, 1.586], ["Ru", 0.987, 5.38, 1.629], ["Ru", -0.553, 8.846, 1.89], ["Ru", 4.939, 2.874, 1.94], ["Ru", 3.391, 6.329, 2.173], ["Ru", 0.554, 0.401, 2.257], ["Ru", 7.344, 3.816, 2.498], ["Ru", 3.165, 8.955, 2.524], ["Ru", 7.107, 6.454, 2.744], ["Ru", 2.967, 1.336, 2.82], ["Ru", 5.601, 9.898, 3.041], ["Ru", 2.73, 3.936, 3.073], ["Ru", 1.181, 7.4, 3.334], ["Ru", 6.698, 1.447, 3.41], ["Ru", 5.123, 4.86, 3.629], ["Ru", 0.981, 10.029, 3.711], ["Ru", 4.945, 7.491, 3.942], ["Ru", 0.776, 2.355, 3.992], ["Ru", 3.38, 10.97, 4.247], ["Ru", 0.569, 4.96, 4.28], ["Ru", -0.99, 8.475, 4.506], ["Ru", 4.563, 2.496, 4.652], ["Ru", 2.912, 5.983, 4.751], ["Ru", 0.193, 0.002, 4.987], ["Ru", 2.704, 8.579, 5.119], ["Ru", 6.924, 3.437, 5.16], ["Ru", 6.712, 6.0, 5.23], ["Ru", 5.049, 9.519, 5.522], ["Ru", 2.594, 0.98, 5.523], ["Ru", 2.347, 3.561, 5.633], ["Ru", 0.721, 7.011, 5.903], ["Ru", 6.339, 1.055, 6.03], ["Ru", 4.768, 4.562, 6.314], ["Ru", 0.634, 9.638, 6.336], ["Ru", 4.222, 7.094, 6.573], ["Ru", 0.498, 2.06, 6.718], ["Ru", 0.107, 4.663, 6.985], ["Ru", 3.142, 10.584, 6.994], ["Ru", 4.364, 2.179, 7.47], ["Ru", 5.965, 8.921, 7.525], ["Ru", 6.522, 6.382, 7.526], ["Ru", 1.992, 6.531, 7.956], ["Ru", 2.52, 3.958, 7.973], ["Ru", -0.777, 10.835, 8.137], ["Ru", -0.062, 8.176, 8.245], ["Ru", 6.863, 1.459, 8.421], ["Ru", 6.265, 3.995, 8.448], ["Ru", 3.689, 8.358, 8.735], ["Ru", 4.298, 5.748, 8.768], ["Ru", 1.649, 10.055, 8.973], ["Ru", 2.309, 1.572, 8.985], ["Ru", 0.304, 3.274, 9.256], ["Ru", -0.268, 5.836, 9.422], ["Ru", 5.411, 10.192, 9.639], ["Ru", 6.065, 7.621, 9.739], ["Ru", 4.7, 0.853, 9.828], ["Ru", 4.09, 3.394, 9.932], ["Ru", 2.119, 5.178, 10.247], ["Ru", 1.469, 7.748, 10.258], ["Ru", 0.127, 0.972, 10.521], ["Ru", -0.534, 9.472, 10.521], ["Ru", 6.483, 2.713, 10.771], ["Ru", 5.841, 5.249, 10.832], ["Ru", 3.862, 7.02, 11.091], ["Ru", 3.2, 9.604, 11.116], ["Ru", 2.536, 0.269, 11.313], ["Ru", 1.885, 2.803, 11.365], ["Ru", -0.079, 4.562, 11.678], ["Ru", -0.724, 7.145, 11.749], ["Ru", 5.603, 8.903, 11.975], ["Ru", 6.262, 0.398, 11.997], ["Ru", 4.295, 2.125, 12.213], ["Ru", 3.644, 4.686, 12.302], ["Ru", 1.674, 6.436, 12.562], ["Ru", 1.013, 9.009, 12.597], ["Ru", -0.973, 10.758, 12.831], ["Ru", 8.027, 2.241, 12.877], ["Ru", 6.055, 3.981, 13.126], ["Ru", 5.391, 6.551, 13.178], ["Ru", 3.415, 8.304, 13.424], ["Ru", 2.758, 10.856, 13.451], ["Ru", 2.105, 1.551, 13.698], ["Ru", 1.451, 4.1, 13.759], ["Ru", -0.528, 5.85, 14.015], ["Ru", 7.14, 8.419, 14.068], ["Ru", 5.168, 10.162, 14.31], ["Ru", 5.823, 1.662, 14.342], ["Ru", 3.857, 3.401, 14.59], ["Ru", 3.2, 5.969, 14.644], ["Ru", 1.221, 7.723, 14.89], ["Ru", 0.565, 10.279, 14.934]], "upper_crystal": {"fills_the_heights_above_A": 15.057, "vectors_A": [[-8.3278, 0.0, 0.0], [1.3171, -11.0508, 0.0], [-2.6312, 4.303, 0.2932]], "atoms_A": [["Ru", 0.566, 10.272, 14.935], ["Ru", -0.965, 10.744, 12.833]]}}, "run_times": ["r²SCAN relaxation of the bulk, in our DFT code (2 atoms): 11 s on 16 vCPUs (AMD EPYC).", "r²SCAN relaxation of the two strained crystals, in our DFT code (2 atoms): 22 s on one H200.", "search for the boundary's low forms, on the learned potentials NEP89, PET-MAD-XS and PET-MAD, 3 runs: 1,897 to 2,052 s each on 32 vCPUs (AMD EPYC).", "r²SCAN relaxation of a form of the boundary, in our DFT code, 3 runs (202 atoms): 16 to 26 s each on one H200.", "r²SCAN single points of the grains' perfect crystals, in our DFT code, 2 runs (2 atoms): 8 to 18 s each on one H200.", "r²SCAN relaxation of a form of the boundary, in our DFT code, 2 runs (202 atoms): 14 to 22 s each on one H100.", "r²SCAN single point of the bicrystal, in our DFT code, 2 runs (202 atoms): 69 to 72 s each on one H200.", "PBEsol relaxation of the bulk, in our DFT code (2 atoms): 8 s on 16 vCPUs (AMD EPYC).", "PBEsol single point of the bicrystal, in our DFT code (202 atoms): 34 s on one H200.", "PBEsol single points of the grains' perfect crystals, in our DFT code (2 atoms): 12 s on one H100.", "RPBE relaxation of the bulk, in our DFT code (2 atoms): 9 s on 16 vCPUs (AMD EPYC).", "RPBE single point of the bicrystal, in our DFT code (202 atoms): 37 s on one H200.", "RPBE single points of the grains' perfect crystals, in our DFT code (2 atoms): 11 s on one H200.", "r²SCAN transmission in our DFT code, 2 runs (305 to 306 atoms): 225 to 236 s each on one H200.", "PBEsol transmission in our DFT code (305 atoms): 195 s on one H200.", "LAK transmission in our DFT code (305 atoms): 301 s on one H200."]}